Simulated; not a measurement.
{"formula": "Ca8RhSn2", "space_group": "C2/m", "property": "plasma frequency and Fermi velocity", "method": {"name": "r²SCAN", "program": "The DFT code and BoltzTraP2 26.3.1", "known_error": "In our tests on 28 metals, its plasma frequencies missed the measured ones by 13% in the median and were mostly too high, most of all in the magnets Fe and FeSn, at 1.7 and 2.6 times the measured."}, "notes": ["BoltzTraP2 interpolated the bands from 1352 irreducible k-points. The sums over the Fermi surface are at 300 K, without spin–orbit coupling. The plasma frequency is Drude's, unscreened. All electrons are taken to have one mean free path λ, which isn't calculated. Correlations that make electrons heavier are left out."], "structure": {"cell": {"a": 18.733, "b": 5.336, "c": 7.165, "beta": 109.32}, "sites": [["Ca", "4i", 0.0956, 0, 0.4139], ["Ca", "4i", 0.1457, 0, 0.9384], ["Ca", "4i", 0.296, 0, 0.7239], ["Ca", "4i", 0.4802, 0, 0.2059], ["Rh", "2a", 0, 0, 0], ["Sn", "4i", 0.3169, 0, 0.2957]], "relaxed_in": "r²SCAN", "starting_structure": "a calculated one from the Alexandria database"}, "values": {"plasma_frequency_eV": 1.76, "rms_fermi_velocity_1e5_m_per_s": 2.73, "resistivity_times_mean_free_path_1e-16_ohm_m2": 49.6, "lowest_plasma_frequency_eV": 1.19, "highest_plasma_frequency_eV": 2.18, "resistivity_times_mean_free_path_along_best_axis_1e-16_ohm_m2": 38.2, "resistivity_times_mean_free_path_along_worst_axis_1e-16_ohm_m2": 86.9}, "ground_state": {"method": "r²SCAN", "program": "dft", "energy_above_hull_meV_per_atom": 53, "magnetic_order": "none"}, "notes_on_the_results": {"notes": ["The plasma frequency is 2.18 eV along b, 1.78 at 5° from c and 1.19 at 5° from the normal to the bc plane, with a root mean square of 1.76. On their own k-mesh, these sums have 0.49 states per eV and atom at the Fermi level.", "The resistivity times λ is 38.2 × 10⁻¹⁶ Ω m² along b, 43.8 at 6° from c and 86.9 at 6° from the normal to the bc plane, with a harmonic mean of 49.6."]}, "run_times": {"this_property": ["r²SCAN single point with band energies, 7 runs (11 atoms, 144 k-points): from 11 s (bands at 70 k-points) to 49 s (bands at 1,352 k-points) on 16 vCPUs (AMD EPYC), summing to 3.3 min.", "BoltzTraP2, band interpolation and Boltzmann transport, 4 runs (11 atoms, 5 bands): from 3 s (70 irreducible k-points) to 7 s (1,352 irreducible k-points) on 4 vCPUs (AMD EPYC), summing to 16 s.", "Together these used 54 vCPU-minutes."]}}